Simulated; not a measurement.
{"material": "amorphous SiO₂/largely crystalline HfO₂ with an oxide layer of 75% Zr and 25% Na", "family": "dipole layers between amorphous silica and largely crystalline hafnia", "design": {"dopant": "Zr", "codopant": "Na", "share": 25}, "added_cations_1e14_per_cm2": {"Na": 1.81, "Zr": 5.44}, "method": "Learned potentials made this structure. NEP89 quenched the two films, and PET-MAD relaxed them, and then, with every mass set to 25 u, melted the middle of the stack at 5000 K, held it at 3200 K for 4.5 ps, cooled it to 1400 K in 9 ps and then to 100 K, and relaxed it. r²SCAN at 500 eV (PAW, Γ point, dipole correction) then relaxed it for up to 12 steps, towards 0.12 eV/Å. Atoms tagged 0 stayed where the potentials put them, and those tagged 2 moved as one body. The undoped stacks' and crystalline oxides' values were calculated beforehand in the DFT code, with the same PAW files. A threshold shift is the vacuum step of a blank, which is the same stack with a layer of HfO₂, less this stack's.", "check_against_measurements": "This method missed its check: for six elements, differences between mean shifts were 0.32 V off, where 0.25 was allowed and predicting no change gives 0.44. That supports a large change's direction, and not its size. The other quantities are unchecked. No measured shift was compared for Na. No measured shift was compared for Zr.", "limits": "There is no silicon channel, gate metal or fixed charge, and the layer was put at the interface by hand. The potentials have no explicit long-range electrostatics. PET-MAD's energies favour large dipoles more than r²SCAN's do, so it probably exaggerates differences between layers. The slab's free faces can set its gap. The melt's height is fixed by an assumed volume for each oxide, which the added thickness mostly repeats.", "note": "This is one small glass. Its step scatters from glass to glass by 0.6 to 1.2 V, depending on the layer, so only the mean of many is a prediction. A state's shares are as the DFT code divides it among the atoms, and another division would give other shares.", "zero_of_the_shifts": "The blank only adds HfO₂ to HfO₂, which should shift nothing, yet its vacuum step lies 0.26 ± 0.05 V from that of the stack with no layer, for an unknown cause. So the zero of these shifts is unsure by about that much, and those from the blank were mostly more negative than the measured ones.", "threshold_shift_of_all_cells_V": {"mean": -0.462, "standard_error": 0.076, "cells": 128, "mean_from_the_stack_with_no_layer": -0.198}, "r2SCAN": {"vacuum_step_hafnia_less_silica_eV": -2.236, "slab_gap_eV": 3.726, "highest_filled_state_shares": {"O": 0.95, "Si": 0.02, "Hf": 0.0, "Na": 0.0, "Zr": 0.02}, "lowest_empty_state_shares": {"O": 0.4, "Si": 0.0, "Hf": 0.6, "Na": 0.0, "Zr": 0.0}, "threshold_shift_V": 0.814, "largest_force_left_eV_per_angstrom": 0.114, "dopants": {"Na": {"effective_coordination_number": 4.04, "oxygen_bond_angstrom": 2.428, "share_of_its_oxygens_on_Si": 0.89, "share_of_its_oxygens_on_Hf": 0.22}, "Zr": {"effective_coordination_number": 5.06, "oxygen_bond_angstrom": 2.056, "share_of_its_oxygens_on_Si": 0.36, "share_of_its_oxygens_on_Hf": 0.61}}, "Si_O_Si_bridges": 41, "oxygens_on_one_Si": 14, "O_O_bonds": 0}, "structure_from_the_learned_potentials": {"cell_angstrom": [10.5, 10.5, 29.0], "elements": "O O Si O O O O O O Si Si O Si Si Si O O O Si O O O Si O O O Si Si O O Si O O O Si O Si O O Si O O O O O Si O Si O Si Si O O Si Si Si O O O O O Si O O O O Si Si O O O O Hf Hf O Hf O O Hf O Hf O O Hf Hf O Hf O Hf O O O O O O Hf O O O O O Hf O Hf O O Hf Hf O O Hf O O O O O O O O O Hf O O O O Hf O O Hf Hf Hf O O Hf O Hf Hf O O O O O Hf O O O O O O Na O O O O Zr O Zr Zr Zr O Na O Zr O Zr", "tags": "100001000111110101000100000111101001000111011101100111001001000100101010111212121111222121222211111122111121212122212122121122121111222222221122111111111111111111111", "positions_angstrom": [[5.316, 4.529, 10.155], [2.27, 1.735, 8.41], [4.449, 5.534, 6.212], [8.019, 7.15, 5.22], [8.524, 3.012, 6.444], [10.279, 5.068, 10.56], [5.318, 6.712, 5.471], [0.569, 9.319, 8.66], [6.514, 10.289, 7.71], [2.302, 2.436, 9.893], [5.078, 5.68, 13.514], [5.551, 8.594, 9.504], [0.042, 1.824, 12.009], [9.94, 9.574, 13.524], [6.81, 8.898, 8.527], [1.915, 1.58, 14.459], [5.598, 1.404, 5.847], [8.317, 9.03, 9.168], [6.651, 0.181, 6.112], [6.735, 7.722, 7.417], [9.37, 0.597, 7.863], [5.448, 10.027, 14.915], [8.494, 4.187, 7.557], [1.124, 5.967, 8.335], [9.398, 8.479, 6.911], [2.342, 7.92, 7.189], [1.857, 1.486, 6.822], [9.304, 3.817, 10.199], [3.743, 2.426, 10.586], [5.98, 6.828, 14.221], [0.634, 2.448, 14.826], [7.057, 4.287, 8.257], [6.794, 5.257, 16.221], [2.818, 5.676, 6.118], [5.484, 4.293, 8.602], [1.362, 1.761, 11.057], [4.62, 2.615, 6.345], [8.17, 0.663, 5.675], [8.886, 5.684, 7.141], [4.801, 1.572, 11.456], [6.182, 5.053, 12.487], [7.889, 4.395, 10.73], [1.88, 10.378, 6.59], [3.41, 8.763, 11.229], [1.474, 1.091, 18.26], [1.241, 5.442, 9.862], [4.791, 5.529, 7.808], [6.397, 4.063, 11.263], [6.162, 2.493, 11.557], [1.972, 9.331, 7.824], [1.638, 6.504, 6.869], [9.448, 2.428, 10.978], [8.31, 9.597, 13.938], [7.218, 6.493, 15.192], [9.27, 1.555, 6.54], [6.573, 7.714, 5.798], [1.808, 6.545, 10.838], [0.367, 1.914, 6.263], [4.869, 4.063, 5.612], [8.591, 6.11, 14.417], [4.868, 2.918, 7.946], [9.285, 6.987, 6.258], [3.149, 9.836, 8.815], [0.922, 3.93, 15.463], [9.59, 3.572, 8.585], [6.321, 9.27, 5.325], [4.228, 9.442, 10.032], [9.541, 9.507, 8.167], [5.03, 0.252, 10.576], [3.066, 2.214, 6.025], [1.974, 4.008, 9.748], [0.346, 6.641, 5.867], [5.012, 4.223, 19.605], [8.563, 4.275, 19.589], [0.816, 8.958, 17.906], [3.242, 0.676, 22.243], [0.108, 8.402, 12.622], [8.492, 9.768, 21.764], [6.832, 6.604, 18.025], [6.74, 7.363, 23.778], [1.43, 9.882, 19.587], [4.045, 2.127, 15.907], [5.372, 3.026, 17.868], [5.694, 3.279, 15.905], [10.241, 5.924, 22.254], [3.238, 4.55, 23.728], [8.495, 3.259, 23.351], [8.424, 0.247, 17.96], [4.993, 8.511, 23.348], [2.892, 10.361, 16.514], [1.493, 7.04, 21.962], [4.99, 1.794, 21.958], [4.992, 7.042, 21.96], [3.24, 9.8, 23.711], [6.853, 1.606, 16.116], [6.818, 1.608, 18.433], [3.134, 3.225, 19.081], [3.253, 0.465, 20.089], [8.707, 5.612, 18.082], [10.153, 0.538, 20.026], [10.24, 7.362, 23.777], [3.242, 5.923, 22.254], [5.415, 8.009, 18.663], [1.571, 4.438, 19.678], [4.779, 4.401, 14.498], [8.363, 2.881, 18.081], [6.741, 5.926, 22.251], [3.409, 1.515, 17.726], [10.246, 2.109, 23.771], [4.969, 5.557, 18.088], [8.492, 8.514, 23.349], [8.221, 7.982, 18.729], [8.497, 4.518, 21.771], [1.496, 1.794, 21.952], [1.487, 9.766, 21.764], [6.773, 0.132, 20.058], [6.744, 9.806, 23.72], [0.115, 9.589, 14.988], [4.997, 9.767, 21.765], [10.246, 4.552, 23.729], [4.811, 9.627, 19.68], [3.242, 2.106, 23.778], [6.792, 5.598, 19.952], [3.038, 7.399, 16.565], [4.987, 4.516, 21.772], [4.991, 3.259, 23.353], [5.068, 0.425, 18.157], [6.742, 4.553, 23.722], [3.469, 6.912, 18.362], [3.558, 0.365, 14.551], [8.662, 9.616, 19.711], [3.379, 5.589, 20.175], [8.49, 7.043, 21.96], [10.244, 0.675, 22.245], [6.742, 2.112, 23.774], [1.492, 8.51, 23.349], [6.742, 0.677, 22.246], [3.244, 7.36, 23.78], [10.241, 9.804, 23.719], [8.493, 1.794, 21.958], [3.042, 8.515, 19.548], [6.715, 2.999, 19.967], [1.494, 3.258, 23.35], [1.492, 4.514, 21.769], [1.182, 6.253, 13.745], [7.273, 7.801, 16.218], [2.664, 9.095, 14.085], [10.203, 5.638, 20.165], [10.495, 3.268, 19.221], [9.266, 6.642, 12.054], [10.153, 1.778, 15.94], [10.116, 0.423, 12.614], [1.566, 5.969, 18.415], [0.141, 7.068, 16.437], [10.493, 5.692, 15.079], [0.063, 2.857, 13.301], [10.04, 1.66, 17.914], [10.229, 7.086, 18.516], [2.232, 7.669, 12.471], [10.355, 8.465, 20.075], [2.588, 4.216, 13.614], [3.728, 6.265, 12.922], [7.191, 9.986, 15.512], [4.295, 1.28, 12.94], [1.651, 8.763, 15.997]]}, "structure_after_r2SCAN": {"cell_angstrom": [10.5, 10.5, 29.0], "elements": "O O Si O O O O O O Si Si O Si Si Si O O O Si O O O Si O O O Si Si O O Si O O O Si O Si O O Si O O O O O Si O Si O Si Si O O Si Si Si O O O O O Si O O O O Si Si O O O O Hf Hf O Hf O O Hf O Hf O O Hf Hf O Hf O Hf O O O O O O Hf O O O O O Hf O Hf O O Hf Hf O O Hf O O O O O O O O O Hf O O O O Hf O O Hf Hf Hf O O Hf O Hf Hf O O O O O Hf O O O O O O Na O O O O Zr O Zr Zr Zr O Na O Zr O Zr", "tags": "100001000111110101000100000111101001000111011101100111001001000100101010111212121111222121222211111122111121212122212122121122121111222222221122111111111111111111111", "positions_angstrom": [[5.404, 4.577, 10.166], [2.27, 1.735, 8.41], [4.449, 5.534, 6.212], [8.019, 7.15, 5.22], [8.524, 3.012, 6.444], [10.465, 5.038, 10.567], [5.318, 6.712, 5.471], [0.569, 9.319, 8.66], [6.514, 10.289, 7.71], [2.434, 2.442, 9.865], [5.387, 5.624, 13.565], [5.562, 8.526, 9.48], [0.232, 1.823, 12.007], [10.328, 9.518, 13.492], [6.81, 8.898, 8.527], [2.393, 1.54, 14.339], [5.598, 1.404, 5.847], [8.319, 9.032, 9.171], [6.651, 0.181, 6.112], [6.735, 7.722, 7.417], [9.37, 0.597, 7.863], [5.899, 9.945, 14.836], [8.494, 4.187, 7.557], [1.124, 5.967, 8.335], [9.398, 8.479, 6.911], [2.342, 7.92, 7.189], [1.857, 1.486, 6.822], [9.432, 3.833, 10.203], [3.866, 2.421, 10.589], [6.385, 6.759, 14.164], [1.107, 2.368, 14.77], [7.057, 4.287, 8.257], [7.349, 5.142, 16.083], [2.818, 5.676, 6.118], [5.484, 4.293, 8.602], [1.492, 1.758, 11.0], [4.62, 2.615, 6.345], [8.17, 0.663, 5.675], [8.886, 5.684, 7.141], [5.024, 1.544, 11.299], [6.383, 4.838, 12.541], [8.032, 4.474, 10.677], [1.88, 10.378, 6.59], [3.554, 8.837, 11.218], [2.064, 0.951, 18.21], [1.399, 5.427, 9.835], [4.791, 5.529, 7.808], [6.555, 4.051, 11.176], [6.392, 2.447, 11.288], [1.972, 9.331, 7.824], [1.638, 6.504, 6.869], [9.587, 2.489, 11.069], [8.708, 9.441, 13.886], [7.67, 6.417, 15.067], [9.27, 1.555, 6.54], [6.573, 7.714, 5.798], [2.06, 6.496, 10.789], [0.367, 1.914, 6.263], [4.869, 4.063, 5.612], [9.022, 6.077, 14.255], [4.868, 2.918, 7.946], [9.285, 6.987, 6.258], [3.149, 9.836, 8.815], [1.4, 3.847, 15.409], [9.59, 3.572, 8.585], [6.321, 9.27, 5.325], [4.293, 9.457, 9.952], [9.541, 9.507, 8.167], [5.161, 0.27, 10.349], [3.066, 2.214, 6.025], [2.158, 4.017, 9.676], [0.346, 6.641, 5.867], [5.6, 4.073, 19.488], [9.172, 4.108, 19.468], [1.304, 8.853, 17.804], [3.86, 0.48, 22.121], [0.494, 8.373, 12.561], [9.11, 9.572, 21.642], [7.424, 6.442, 17.914], [7.358, 7.166, 23.656], [2.03, 9.706, 19.467], [4.572, 1.976, 15.816], [5.928, 2.863, 17.778], [6.171, 3.184, 15.831], [10.859, 5.727, 22.132], [3.856, 4.353, 23.606], [9.113, 3.063, 23.229], [8.982, 0.082, 17.848], [5.611, 8.314, 23.227], [3.377, 10.238, 16.411], [2.111, 6.844, 21.84], [5.608, 1.598, 21.836], [5.61, 6.846, 21.838], [3.858, 9.604, 23.589], [7.373, 1.514, 16.019], [7.397, 1.464, 18.315], [3.721, 3.071, 18.976], [3.88, 0.292, 19.961], [9.3, 5.432, 17.952], [10.741, 0.362, 19.921], [10.858, 7.166, 23.655], [3.86, 5.727, 22.133], [6.005, 7.824, 18.563], [2.173, 4.278, 19.552], [5.078, 4.42, 14.638], [8.961, 2.708, 17.995], [7.359, 5.73, 22.13], [3.984, 1.322, 17.639], [10.864, 1.913, 23.649], [5.556, 5.387, 17.945], [9.11, 8.317, 23.227], [8.813, 7.798, 18.635], [9.115, 4.322, 21.65], [2.114, 1.597, 21.83], [2.105, 9.569, 21.642], [7.373, -0.035, 19.949], [7.362, 9.609, 23.599], [0.543, 9.508, 14.938], [5.615, 9.57, 21.643], [10.864, 4.356, 23.607], [5.426, 9.452, 19.55], [3.86, 1.91, 23.656], [7.39, 5.432, 19.834], [3.57, 7.314, 16.452], [5.605, 4.32, 21.65], [5.609, 3.063, 23.231], [5.678, 0.223, 18.005], [7.36, 4.356, 23.601], [4.051, 6.753, 18.202], [4.005, 0.271, 14.443], [9.258, 9.443, 19.586], [3.984, 5.431, 20.055], [9.108, 6.846, 21.838], [10.862, 0.478, 22.123], [7.36, 1.916, 23.652], [2.11, 8.313, 23.227], [7.36, 0.48, 22.124], [3.862, 7.164, 23.658], [10.859, 9.607, 23.598], [9.111, 1.597, 21.836], [3.633, 8.365, 19.374], [7.296, 2.836, 19.858], [2.112, 3.062, 23.228], [2.11, 4.318, 21.647], [1.537, 6.166, 13.688], [7.76, 7.687, 16.133], [3.069, 9.016, 14.02], [10.805, 5.468, 20.049], [11.092, 3.108, 19.123], [9.516, 6.719, 11.978], [10.694, 1.647, 15.896], [10.382, 0.395, 12.608], [2.16, 5.815, 18.295], [0.651, 6.945, 16.341], [10.879, 5.559, 15.004], [0.39, 2.806, 13.321], [10.627, 1.476, 17.855], [10.816, 6.927, 18.41], [2.538, 7.603, 12.419], [10.957, 8.289, 19.98], [2.977, 4.16, 13.542], [4.077, 6.243, 12.922], [7.631, 9.889, 15.46], [4.703, 1.176, 12.814], [2.122, 8.63, 15.886]]}, "run_times": ["melt and quench of 2 cells with the learned potential PET-MAD, 64 runs (165 atoms): 2,110 to 6,546 s each on 4 vCPUs (AMD EPYC, Intel Xeon).", "r²SCAN relaxation, 128 runs (165 atoms): 109 to 1,124 s each on 16 vCPUs (AMD EPYC, Intel Xeon).", "HSE06 single point, 4 runs (165 atoms): 453 to 757 s each on 16 vCPUs (AMD EPYC)."]}